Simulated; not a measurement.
{"formula": "MgWO4", "space_group": "P2/c", "property": "how the gap and the moments change with volume and pressure", "method": {"name": "a calculation under pressure, starting from the crystal as relaxed in PBE", "program": "our DFT code", "run_in": "PBE", "as_run": ["Our DFT code calculated the response to pressure, in PBE."], "in_general": "The crystal is held at 2% less and more volume, or 1% if its gap is narrow, with its shape and atoms relaxed, in the ground state's own method and magnetic order. The gap is that method's own, and not a hybrid's. No slope counts where the two sides differ widely, as when another band edge or spin state takes over. Our DFT code or VASP gives each cell's forces, stress, moments and levels. Our DFT code relaxes the atoms, and our own scripts do so for VASP, whose stress they correct for its cutoff. They also choose the cells and take differences."}, "notes": ["Our DFT code calculated the response to pressure, in PBE."], "values": {"gap's_slope_with_the_logarithm_of_the_volume_in_eV": -0.89, "gap's_slope_with_pressure_in_meV_per_GPa": 6.8, "least_direct_gap's_slope_with_the_logarithm_of_the_volume_in_eV": -1.18, "growth_of_the_moments_for_1%_more_volume_in_%": null, "bulk_modulus_under_hydrostatic_pressure_in_GPa": 131}, "structure": {"cell": {"a": 4.737, "b": 5.757, "c": 4.97, "beta": 90.65}, "sites": [["Mg", "2e", 0, 0.1727, 0.25], ["W", "2f", 0.5, 0.6814, 0.25], ["O", "4g", 0.2432, 0.1248, 0.6006], ["O", "4g", 0.2853, 0.3923, 0.0628]], "relaxed_in": "PBE", "starting_structure": "a measured one from the Crystallography Open Database"}, "notes_on_the_results": {"notes": ["Under pressure: with 2% less and more volume (steps of 0.02 in ln V), and the shape and atoms relaxed, the pressure changes by +2.76 and −2.48 GPa, which is a bulk modulus of 131 GPa. Each 1% of volume changes a by 0.36%, b by 0.40% and c by 0.25%.", "The PBE gap changes by +19 meV when squeezed and by −17 meV when stretched, so dE/d ln V is −0.89 eV and dE/dP is 6.8 meV per GPa.", "The least direct gap changes by +25 meV when squeezed and by −22 meV when stretched, so its dE/d ln V is −1.18 eV and its dE/dP is 9.0 meV per GPa."]}, "run_times": {"this_calculation": ["Our DFT code, PBE relaxation in a fixed cell, 7 runs (12 atoms, 300 k-points): from 7 s (2 steps) to 43 s (6 steps) on 16 vCPUs (Intel Xeon), summing to 2.6 min.", "Our DFT code, PBE single point with band energies, 3 runs (12 atoms, 72 k-points, bands at 97 k-points): 8 to 20 s each on 4 vCPUs (Intel Xeon), summing to 36 s.", "Together these used 44 vCPU-minutes."]}}